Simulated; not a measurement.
{"formula": "Ta5Rh", "space_group": "C2/m", "property": "plasma frequency and Fermi velocity", "method": {"name": "r²SCAN", "program": "The DFT code and BoltzTraP2 26.3.1", "known_error": "In our tests on 28 metals, its plasma frequencies missed the measured ones by 13% in the median and were mostly too high, most of all in the magnets Fe and FeSn, at 1.7 and 2.6 times the measured."}, "notes": ["BoltzTraP2 interpolated the bands from 1472 irreducible k-points. The sums over the Fermi surface are at 300 K, without spin–orbit coupling. The plasma frequency is Drude's, unscreened. All electrons are taken to have one mean free path λ, which isn't calculated. Correlations that make electrons heavier are left out."], "structure": {"cell": {"a": 10.27, "b": 3.301, "c": 6.435, "beta": 108.91}, "sites": [["Ta", "2a", 0, 0, 0], ["Ta", "4i", 0.3351, 0, 0.1692], ["Ta", "4i", 0.3347, 0, 0.6658], ["Rh", "2c", 0, 0, 0.5]], "relaxed_in": "r²SCAN", "starting_structure": "a calculated one from the Alexandria database"}, "values": {"plasma_frequency_eV": 5.47, "rms_fermi_velocity_1e5_m_per_s": 5.93, "resistivity_times_mean_free_path_1e-16_ohm_m2": 10.5, "lowest_plasma_frequency_eV": 4.74, "highest_plasma_frequency_eV": 5.81, "resistivity_times_mean_free_path_along_best_axis_1e-16_ohm_m2": 9.14, "resistivity_times_mean_free_path_along_worst_axis_1e-16_ohm_m2": 14.4}, "ground_state": {"method": "r²SCAN", "program": "dft", "energy_above_hull_meV_per_atom": 0, "magnetic_order": "none"}, "notes_on_the_results": {"notes": ["The plasma frequency is 5.81 eV at 5° from the normal to the ab plane, 5.80 along b and 4.74 at 5° from a, with a root mean square of 5.47.", "The resistivity times λ is 9.14 × 10⁻¹⁶ Ω m² at 9° from c, 9.44 along b and 14.4 at 9° from the normal to the bc plane, with a harmonic mean of 10.5."]}, "run_times": {"this_property": ["r²SCAN single point with band energies, 5 runs (6 atoms, 480 k-points): from 6 s (bands at 221 k-points) to 17 s (bands at 1,472 k-points) on 16 vCPUs (AMD EPYC), summing to 49 s.", "BoltzTraP2, band interpolation and Boltzmann transport, 3 runs (6 atoms): from 7 s (6 bands, 221 irreducible k-points) to 14 s (7 bands, 1,472 irreducible k-points) on 4 vCPUs (Intel Xeon), summing to 29 s.", "Together these used 15 vCPU-minutes."]}}